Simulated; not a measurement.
{"material": "amorphous SiO₂/largely crystalline HfO₂ with an oxide layer of 75% Zr and 25% Ga", "family": "dipole layers between amorphous silica and largely crystalline hafnia", "design": {"dopant": "Ga", "codopant": "Zr", "share": 75}, "added_cations_1e14_per_cm2": {"Ga": 1.81, "Zr": 5.44}, "method": "Learned potentials made this structure. NEP89 quenched the two films, and PET-MAD relaxed them, and then, with every mass set to 25 u, melted the middle of the stack at 5000 K, held it at 3200 K for 4.5 ps, cooled it to 1400 K in 9 ps and then to 100 K, and relaxed it. r²SCAN at 500 eV (PAW, Γ point, dipole correction) then relaxed it for up to 12 steps, towards 0.12 eV/Å. Atoms tagged 0 stayed where the potentials put them, and those tagged 2 moved as one body. The undoped stacks' and crystalline oxides' values were calculated beforehand in the DFT code, with the same PAW files. A threshold shift is the vacuum step of a blank, which is the same stack with a layer of HfO₂, less this stack's.", "check_against_measurements": "This method missed its check: for six elements, differences between mean shifts were 0.32 V off, where 0.25 was allowed and predicting no change gives 0.44. That supports a large change's direction, and not its size. The other quantities are unchecked. No measured shift was compared for Ga. No measured shift was compared for Zr.", "limits": "There is no silicon channel, gate metal or fixed charge, and the layer was put at the interface by hand. The potentials have no explicit long-range electrostatics. PET-MAD's energies favour large dipoles more than r²SCAN's do, so it probably exaggerates differences between layers. The slab's free faces can set its gap. The melt's height is fixed by an assumed volume for each oxide, which the added thickness mostly repeats.", "note": "This is one small glass. Its step scatters from glass to glass by 0.6 to 1.2 V, depending on the layer, so only the mean of many is a prediction. A state's shares are as the DFT code divides it among the atoms, and another division would give other shares.", "zero_of_the_shifts": "The blank only adds HfO₂ to HfO₂, which should shift nothing, yet its vacuum step lies 0.26 ± 0.05 V from that of the stack with no layer, for an unknown cause. So the zero of these shifts is unsure by about that much, and those from the blank were mostly more negative than the measured ones. This layer's mean shift is negative from the blank and positive from the stack with no layer, so the calculation doesn't show which way it moves a threshold.", "threshold_shift_of_all_cells_V": {"mean": -0.152, "standard_error": 0.068, "cells": 128, "mean_from_the_stack_with_no_layer": 0.113}, "r2SCAN": {"vacuum_step_hafnia_less_silica_eV": -1.764, "slab_gap_eV": 4.15, "highest_filled_state_shares": {"Si": 0.01, "O": 0.95, "Hf": 0.0, "Zr": 0.02, "Ga": 0.01}, "lowest_empty_state_shares": {"Si": 0.0, "O": 0.4, "Hf": 0.57, "Zr": 0.02, "Ga": 0.0}, "threshold_shift_V": 0.368, "largest_force_left_eV_per_angstrom": 0.094, "dopants": {"Ga": {"effective_coordination_number": 3.91, "oxygen_bond_angstrom": 1.856, "share_of_its_oxygens_on_Si": 0.38, "share_of_its_oxygens_on_Hf": 0.25}, "Zr": {"effective_coordination_number": 5.51, "oxygen_bond_angstrom": 2.092, "share_of_its_oxygens_on_Si": 0.35, "share_of_its_oxygens_on_Hf": 0.5}}, "Si_O_Si_bridges": 43, "oxygens_on_one_Si": 10, "O_O_bonds": 0}, "structure_from_the_learned_potentials": {"cell_angstrom": [10.5, 10.5, 29.0], "elements": "Si O O Si O O O O O O O O O O Si O O O O Si O Si O Si O O O Si O O Si O Si Si O O O O O Si O O Si Si Si Si Si O O O O O O Si Si O O O Si Si Si Si O O O O O O Si Si O O O O Hf O O Hf Hf O O Hf O O O O O Hf Hf O O Hf Hf O O Hf O O O O O Hf O O O Hf Hf Hf O O Hf O O O Hf O O O O O O O O Hf O Hf Hf Hf Hf O O O O O O O O Hf Hf Hf Hf O O O O O Zr O Zr O O O O Zr Zr O O O Zr O O O Ga O Zr Ga O", "tags": "10011111001101001000000010101101100110010001010000011001001111001111100122122122222111111222112121112121222112121222112211221121211122121222111111111111111111111111111", "positions_angstrom": [[5.458, 5.247, 9.902], [6.033, 1.217, 6.302], [3.886, 8.082, 8.618], [1.993, 4.386, 12.811], [9.619, 1.256, 12.069], [3.303, 7.545, 12.165], [10.471, 0.758, 9.428], [7.952, 3.106, 12.018], [4.447, 2.524, 8.028], [1.002, 2.716, 5.265], [2.798, 3.078, 12.377], [6.887, 4.592, 10.227], [8.086, 0.843, 7.988], [1.524, 7.573, 9.745], [3.244, 1.565, 8.558], [6.092, 9.52, 7.834], [1.904, 5.371, 11.476], [9.304, 9.105, 8.036], [6.905, 5.936, 6.03], [1.547, 9.244, 5.869], [5.449, 5.414, 8.281], [9.769, 4.477, 8.498], [0.288, 3.91, 7.397], [2.596, 6.413, 5.992], [6.903, 1.838, 10.036], [10.462, 9.365, 5.59], [8.88, 9.884, 10.447], [6.982, 0.121, 7.004], [5.31, 5.937, 13.12], [4.329, 4.2, 10.45], [2.14, 1.703, 5.88], [0.214, 7.116, 11.892], [4.909, 7.184, 12.157], [4.805, 9.402, 8.805], [7.857, 9.764, 5.936], [8.971, 3.354, 9.378], [0.89, 1.076, 14.096], [8.753, 5.523, 7.807], [1.642, 5.239, 5.394], [3.737, 2.829, 11.083], [5.622, 3.816, 6.129], [9.032, 7.354, 5.973], [8.516, 5.862, 6.243], [8.219, 1.668, 12.738], [4.952, 2.414, 6.478], [10.214, 0.241, 10.989], [9.152, 8.893, 6.401], [4.192, 6.049, 5.972], [2.104, 0.169, 5.328], [2.278, 7.878, 5.287], [9.487, 4.816, 5.382], [2.792, 2.07, 10.001], [1.06, 10.22, 11.723], [5.515, 5.344, 6.645], [2.284, 7.912, 8.369], [5.466, 9.972, 10.257], [2.138, 6.531, 7.547], [2.01, 1.713, 7.516], [9.124, 10.447, 8.904], [1.642, 10.429, 13.248], [0.85, 6.349, 10.615], [7.702, 3.228, 10.402], [3.814, 0.082, 8.396], [1.738, 9.137, 7.472], [0.051, 5.376, 9.623], [8.792, 8.254, 18.088], [5.338, 6.698, 10.639], [4.844, 1.763, 11.535], [6.048, 0.82, 11.005], [0.465, 4.179, 5.807], [3.65, 2.209, 5.53], [5.535, 8.521, 12.873], [7.206, 10.126, 23.669], [1.958, 3.115, 23.686], [7.301, 8.458, 19.559], [1.959, 10.12, 23.674], [4.402, 6.612, 23.735], [2.278, 8.301, 19.587], [5.831, 3.115, 22.195], [9.646, 3.119, 23.732], [7.206, 3.122, 23.662], [0.586, 10.12, 22.202], [9.648, 6.622, 23.726], [6.179, 4.782, 18.191], [8.573, 3.061, 19.606], [8.601, 6.614, 20.049], [0.834, 3.142, 19.97], [4.737, 3.088, 18.357], [7.504, 4.876, 19.687], [1.958, 6.622, 23.685], [4.402, 3.11, 23.73], [0.588, 3.122, 22.211], [2.259, 4.846, 19.603], [8.583, 10.307, 19.545], [9.971, 4.87, 21.917], [4.524, 10.104, 17.665], [1.994, 8.368, 21.722], [0.843, 10.091, 19.929], [6.137, 10.134, 20.138], [6.089, 1.227, 18.007], [7.243, 8.37, 21.717], [9.974, 6.66, 18.618], [9.969, 8.371, 21.911], [3.409, 6.597, 19.806], [1.998, 4.872, 21.729], [8.501, 8.37, 23.299], [3.25, 1.363, 23.308], [7.317, 1.333, 19.67], [0.861, 6.67, 20.129], [7.244, 4.878, 21.713], [2.098, 1.375, 19.462], [4.401, 10.112, 23.733], [0.295, 3.36, 16.128], [9.647, 10.12, 23.725], [8.497, 1.37, 23.296], [7.241, 1.371, 21.711], [0.423, 1.475, 18.043], [6.089, 6.636, 19.953], [9.97, 1.373, 21.912], [4.715, 1.363, 21.911], [3.327, 10.045, 19.368], [0.522, 4.316, 13.433], [4.72, 4.866, 21.92], [3.25, 8.362, 23.308], [3.497, 1.531, 17.877], [4.825, 6.559, 18.215], [8.498, 4.87, 23.3], [10.045, 9.938, 18.147], [5.832, 10.116, 22.2], [3.51, 7.705, 14.84], [8.748, 0.356, 16.758], [0.776, 5.044, 18.196], [1.994, 1.375, 21.723], [4.718, 8.364, 21.917], [3.336, 3.059, 19.852], [7.208, 6.621, 23.678], [0.848, 8.189, 18.053], [0.589, 6.621, 22.208], [5.837, 6.616, 22.205], [3.253, 4.863, 23.313], [10.07, 3.378, 18.17], [8.726, 5.156, 17.954], [2.804, 5.288, 13.928], [5.936, 3.089, 16.026], [3.338, 7.976, 17.697], [6.985, 0.636, 12.353], [4.509, 9.496, 14.294], [1.353, 8.993, 14.017], [1.703, 7.127, 13.256], [3.247, 0.104, 13.261], [0.602, 10.043, 16.349], [5.45, 6.004, 16.166], [5.845, 8.464, 18.102], [7.251, 4.639, 16.327], [1.868, 8.435, 16.137], [8.418, 1.657, 14.366], [3.324, 9.916, 16.082], [6.017, 3.066, 20.043], [10.293, 1.405, 15.682], [0.89, 6.664, 15.304], [8.69, 5.191, 15.17], [8.369, 2.862, 16.916], [4.407, 6.04, 14.674], [5.775, 10.382, 15.652], [7.078, 1.398, 16.08], [10.496, 4.951, 15.08], [3.634, 4.784, 18.019]]}, "structure_after_r2SCAN": {"cell_angstrom": [10.5, 10.5, 29.0], "elements": "Si O O Si O O O O O O O O O O Si O O O O Si O Si O Si O O O Si O O Si O Si Si O O O O O Si O O Si Si Si Si Si O O O O O O Si Si O O O Si Si Si Si O O O O O O Si Si O O O O Hf O O Hf Hf O O Hf O O O O O Hf Hf O O Hf Hf O O Hf O O O O O Hf O O O Hf Hf Hf O O Hf O O O Hf O O O O O O O O Hf O Hf Hf Hf Hf O O O O O O O O Hf Hf Hf Hf O O O O O Zr O Zr O O O O Zr Zr O O O Zr O O O Ga O Zr Ga O", "tags": "10011111001101001000000010101101100110010001010000011001001111001111100122122122222111111222112121112121222112121222112211221121211122121222111111111111111111111111111", "positions_angstrom": [[5.439, 5.252, 9.894], [6.033, 1.217, 6.302], [3.886, 8.082, 8.618], [1.867, 4.344, 12.766], [9.628, 1.303, 12.001], [3.25, 7.524, 12.12], [10.472, 0.772, 9.381], [7.936, 3.132, 11.969], [4.447, 2.524, 8.028], [1.002, 2.716, 5.265], [2.73, 3.07, 12.347], [6.876, 4.619, 10.214], [8.086, 0.843, 7.988], [1.507, 7.578, 9.735], [3.244, 1.565, 8.558], [6.092, 9.52, 7.834], [1.819, 5.378, 11.472], [9.304, 9.105, 8.036], [6.905, 5.936, 6.03], [1.547, 9.244, 5.869], [5.449, 5.414, 8.281], [9.769, 4.477, 8.498], [0.288, 3.91, 7.397], [2.596, 6.413, 5.992], [6.851, 1.87, 9.994], [10.462, 9.365, 5.59], [8.876, 9.907, 10.428], [6.982, 0.121, 7.004], [5.2, 5.893, 13.083], [4.31, 4.21, 10.459], [2.14, 1.703, 5.88], [0.128, 7.136, 11.832], [4.858, 7.164, 12.132], [4.805, 9.402, 8.805], [7.857, 9.764, 5.936], [8.952, 3.348, 9.349], [0.873, 1.086, 14.027], [8.753, 5.523, 7.807], [1.642, 5.239, 5.394], [3.714, 2.836, 11.082], [5.622, 3.816, 6.129], [9.032, 7.354, 5.973], [8.516, 5.862, 6.243], [8.214, 1.691, 12.649], [4.952, 2.414, 6.478], [10.211, 0.267, 10.936], [9.152, 8.893, 6.401], [4.192, 6.049, 5.972], [2.104, 0.169, 5.328], [2.278, 7.878, 5.287], [9.487, 4.816, 5.382], [2.782, 2.072, 9.996], [1.046, 10.22, 11.653], [5.515, 5.344, 6.645], [2.284, 7.912, 8.369], [5.453, 9.98, 10.256], [2.138, 6.531, 7.547], [2.01, 1.713, 7.516], [9.124, 10.452, 8.882], [1.6, 10.422, 13.183], [0.801, 6.368, 10.58], [7.674, 3.248, 10.356], [3.814, 0.082, 8.396], [1.738, 9.137, 7.472], [0.038, 5.368, 9.61], [8.379, 8.255, 17.926], [5.313, 6.705, 10.622], [4.824, 1.774, 11.544], [6.02, 0.843, 10.976], [0.465, 4.179, 5.807], [3.65, 2.209, 5.53], [5.475, 8.48, 12.889], [6.747, 10.112, 23.508], [1.499, 3.101, 23.525], [6.9, 8.46, 19.384], [1.499, 10.106, 23.513], [3.942, 6.598, 23.574], [1.873, 8.255, 19.433], [5.371, 3.102, 22.034], [9.186, 3.105, 23.571], [6.746, 3.109, 23.501], [0.126, 10.107, 22.041], [9.188, 6.608, 23.565], [5.788, 4.604, 17.995], [8.157, 3.049, 19.493], [8.163, 6.635, 19.893], [0.396, 3.133, 19.826], [4.28, 3.088, 18.349], [7.074, 4.857, 19.515], [1.499, 6.608, 23.524], [3.942, 3.096, 23.569], [0.128, 3.108, 22.05], [1.82, 4.86, 19.469], [8.151, 10.315, 19.328], [9.512, 4.856, 21.756], [4.273, 10.208, 17.598], [1.535, 8.354, 21.561], [0.421, 10.075, 19.781], [5.683, 10.161, 19.924], [5.713, 1.376, 17.797], [6.783, 8.356, 21.556], [9.549, 6.655, 18.469], [9.51, 8.358, 21.75], [3.001, 6.563, 19.723], [1.538, 4.859, 21.568], [8.041, 8.357, 23.138], [2.791, 1.349, 23.146], [6.922, 1.36, 19.506], [0.428, 6.649, 19.978], [6.785, 4.864, 21.552], [1.664, 1.336, 19.33], [3.942, 10.099, 23.572], [-0.019, 3.336, 16.03], [9.188, 10.107, 23.564], [8.038, 1.356, 23.135], [6.782, 1.357, 21.55], [0.071, 1.463, 17.909], [5.666, 6.573, 19.761], [9.51, 1.36, 21.751], [4.255, 1.35, 21.75], [2.907, 9.994, 19.184], [0.388, 4.225, 13.36], [4.26, 4.853, 21.759], [2.791, 8.348, 23.147], [3.096, 1.535, 17.794], [4.43, 6.511, 18.061], [8.038, 4.856, 23.138], [9.668, 9.91, 17.959], [5.373, 10.102, 22.039], [3.319, 7.652, 14.785], [8.528, 0.355, 16.528], [0.365, 5.043, 18.048], [1.535, 1.361, 21.562], [4.259, 8.35, 21.756], [2.886, 3.06, 19.783], [6.748, 6.608, 23.518], [0.437, 8.155, 17.902], [0.129, 6.607, 22.047], [5.377, 6.603, 22.044], [2.794, 4.85, 23.152], [9.673, 3.363, 18.033], [8.329, 5.139, 17.848], [2.636, 5.244, 13.906], [5.962, 3.116, 15.282], [2.896, 7.786, 17.579], [6.996, 0.646, 12.287], [4.379, 9.418, 14.28], [1.247, 8.994, 13.932], [1.62, 7.115, 13.176], [3.205, 0.063, 13.2], [0.391, 10.02, 16.26], [5.204, 6.0, 16.093], [5.436, 8.444, 17.962], [6.966, 4.622, 16.098], [1.602, 8.382, 16.039], [8.4, 1.656, 14.267], [3.124, 9.85, 16.042], [5.589, 3.05, 19.946], [10.162, 1.366, 15.539], [0.682, 6.651, 15.151], [8.503, 5.201, 15.085], [7.97, 2.852, 16.867], [4.214, 5.997, 14.579], [5.573, 10.369, 15.615], [6.874, 1.433, 15.836], [10.294, 4.935, 14.958], [3.221, 4.764, 17.908]]}, "run_times": ["melt and quench of 2 cells with the learned potential PET-MAD, 64 runs (167 atoms): 3,161 to 8,061 s each on 4 vCPUs (AMD EPYC).", "r²SCAN relaxation, 128 runs (167 atoms): 102 to 1,540 s each on 16 vCPUs (AMD EPYC, Intel Xeon).", "HSE06 single point, 4 runs (167 atoms): 429 to 644 s each on 16 vCPUs (AMD EPYC)."]}